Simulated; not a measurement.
{"formula": "PtS2", "space_group": "P6_3mc", "property": "lattice thermal conductivity", "of": {"temperature_K": 300}, "method": {"name": "the phonons' Boltzmann equation with three-phonon, four-phonon and isotope scattering, and wave-like tunnelling between branches, on forces from r²SCAN+rVV10", "program": "The DFT code, phono3py 4.13 and FourPhonon 1.3, with our own scripts for the force constants", "known_error": "In our test of r²SCAN+rVV10 near 300 K on 14 crystals of layers or chains, and none of molecules, it was typically a factor of 1.4 from the measured value, and mostly too high."}, "notes": ["The conductivity is a mean over directions, for the perfect lattice as it is at 0 K, whether or not that survives to this temperature.", "The force constants were fitted to the forces in 124 randomly displaced supercells, with Born charges found by perturbation theory with r²SCAN.", "Across weak bonds the value is the least sure: in three layered crystals, other random supercells moved it by 11 to 24%, and the ratio of the best direction to the worst by up to 37%.", "The strongest bonds set the cubic forces' share, which says little of a loosely held atom.", "The carriers' medians are weighted by the heat that each mode carries, and that of the free path needn't be the product of the other two. These medians follow whichever modes still carry the heat, so more scattering can raise them.", "The carriers' speed along a direction is only its part that way, and the figures that name no direction are of the mean.", "Branches are counted from the lowest at each wavevector.", "The phonons' mesh has 1,805 wavevectors, and a listed mode's share of the heat is that of all its equivalent wavevectors together. The modes nearest Γ also stand for the longer waves that the mesh misses, so their shares, and those of the lowest frequencies, depend on the mesh.", "The grains' walls are taken to scatter every phonon. The values by axis within one grain include tunnelling.", "An element's sites are numbered in the order in which the structure lists them.", "Wavevectors q are in the reciprocal axes of the conventional cell.", "The values leave out spin–orbit coupling."], "caution": "The crystal's structure or ground state is in some doubt; see the notes after the results.", "values": {"conductivity_W_per_m_K": 96, "conductivity_by_axis_W_per_m_K": {"a": 140, "b": 140, "c": 3.1}, "isotopically_pure_conductivity_W_per_m_K": 99, "conductivity_in_100_nm_grains_W_per_m_K": 28, "conductivity_by_axis_within_one_100_nm_grain_W_per_m_K": {"a": 42, "b": 42, "c": 1.2}, "frequency_below_which_heat_is_carried_in_100_nm_grains_cm-1": {"50%": 95, "90%": 150}, "percent_of_heat_by_the_lowest_three_branches_in_100_nm_grains": 50, "lattice_thermal_diffusivity_mm2_per_s": 51, "isochoric_heat_capacity_MJ_per_m3_K": 1.88, "heat_carriers": {"median_free_path_nm": 270, "median_speed_km_per_s": 3.0, "median_lifetime_ps": 63, "percent_of_heat_capacity_that_carries_half_the_heat": 5.7}, "heat_carriers_along_the_best_direction": {"median_speed_km_per_s": 2.5, "median_lifetime_ps": 62, "percent_of_heat_capacity_that_carries_half_the_heat": 3.6}, "heat_carriers_along_the_worst_direction": {"median_speed_km_per_s": 0.66, "median_lifetime_ps": 81, "percent_of_heat_capacity_that_carries_half_the_heat": 0.56}, "frequency_below_which_heat_is_carried_cm-1": {"50%": 82, "90%": 126}, "percent_of_heat_by_frequency_cm-1": {"0 to 40": 14, "40 to 60": 15, "60 to 80": 18, "80 to 100": 26, "100 to 120": 14, "120 to 140": 7, "140 to 160": 3, "over 160": 2}, "percent_of_heat_by_branch": {"1": 15, "2": 16, "3": 23, "4": 15, "5": 17, "6": 14, "7 to 18": 1}, "modes_that_carry_the_most_heat": [{"branch": 3, "at": "q = (1/19, 0, 0)", "equivalent_wavevectors": 6, "frequency_cm-1": 29, "speed_km_per_s": 5.0, "lifetime_ps": 460, "percent_of_heat": 2.4}, {"branch": 3, "at": "q = (1/19, 0, 1/5)", "equivalent_wavevectors": 12, "frequency_cm-1": 31, "speed_km_per_s": 4.7, "lifetime_ps": 200, "percent_of_heat": 1.9}, {"branch": 5, "at": "q = (1/19, 1/19, 1/5)", "equivalent_wavevectors": 12, "frequency_cm-1": 51, "speed_km_per_s": 4.8, "lifetime_ps": 130, "percent_of_heat": 1.1}, {"branch": 5, "at": "q = (2/19, 1/19, 1/5)", "equivalent_wavevectors": 24, "frequency_cm-1": 76, "speed_km_per_s": 4.5, "lifetime_ps": 55, "percent_of_heat": 0.9}, {"branch": 6, "at": "q = (3/19, 1/19, 1/5)", "equivalent_wavevectors": 24, "frequency_cm-1": 102, "speed_km_per_s": 4.4, "lifetime_ps": 72, "percent_of_heat": 0.9}, {"branch": 6, "at": "q = (3/19, 1/19, 2/5)", "equivalent_wavevectors": 24, "frequency_cm-1": 101, "speed_km_per_s": 4.4, "lifetime_ps": 70, "percent_of_heat": 0.8}, {"branch": 5, "at": "q = (2/19, 1/19, 2/5)", "equivalent_wavevectors": 24, "frequency_cm-1": 76, "speed_km_per_s": 4.5, "lifetime_ps": 54, "percent_of_heat": 0.8}, {"branch": 6, "at": "q = (2/19, 1/19, 2/5)", "equivalent_wavevectors": 24, "frequency_cm-1": 77, "speed_km_per_s": 4.4, "lifetime_ps": 56, "percent_of_heat": 0.8}], "heat_capacity_weighted_anharmonic_linewidth_percent_of_frequency": 0.23, "cubic_forces_at_classical_thermal_displacements_percent_of_harmonic": 12, "four_phonon_percent_of_heat_carrying_phonons_scattering": 6, "tunnelling_percent_of_conductivity": 0}, "measured": ["Measured on PtS2 (P-3m1): thermal conductivity 85.6 W/(m K) (film, 4 nm, in the basal plane, 295 K, optothermal Raman)."], "structure": {"cell": {"a": 3.538, "c": 10.69}, "sites": [["Pt", "2b", "1/3", "2/3", 0], ["S", "2a", 0, 0, 0.1159], ["S", "2b", "1/3", "2/3", 0.3845]], "relaxed_in": "r²SCAN+rVV10", "starting_structure": "a calculated one from the Open Quantum Materials Database"}, "ground_state": {"method": "r²SCAN+rVV10", "program": "dft", "energy_above_hull_meV_per_atom": 0, "magnetic_order": "none"}, "notes_on_the_results": {"notes": ["The conductivity would be 10% higher without four-phonon scattering, and 26% lower in the relaxation-time approximation.", "Our own correction for the longest sound waves, which phono3py's mesh samples poorly, gives 3% of the conductivity.", "By the fitted force constants, the lowest optical mode at Γ is 28 cm⁻¹, moving the atoms mostly perpendicular to c, with 77% of its kinetic energy on Pt and 23% on S (12% on S1 and 12% on S2); and the lowest mode of the waves that double the cell, at A, is 20 cm⁻¹, moving the atoms mostly perpendicular to c, with 76% of its kinetic energy on Pt and 24% on S (12% on S1 and 12% on S2). Under 40 cm⁻¹ the fit can be off by tens of cm⁻¹, and can hide a weak instability. A mode can be low because its atoms are heavy, so these shares needn't show which atom is held most loosely.", "A separate calculation of its harmonic spectrum, by frozen waves, found no imaginary mode at its own wavevectors.", "The remaining notes are on the crystal's structure and ground state.", "At its size, the gap in r²SCAN+rVV10 is typically 20 to 40% too narrow, by our tests, and can be under half the real one."]}, "run_times": {"this_property": ["Drawing of randomly displaced supercells: 1 s on 4 vCPUs (Intel Xeon).", "r²SCAN+rVV10 single point, 92 runs: from 4 s (24 atoms, 18 k-points) to 11 s (30 atoms, 20 k-points) on 16 vCPUs (AMD EPYC), summing to 12 min.", "r²SCAN+rVV10 single point, 36 runs: from 7 s (18 atoms, 18 k-points) to 17 s (24 atoms, 15 k-points) on 4 vCPUs (AMD EPYC), summing to 6.7 min.", "r²SCAN DFPT permittivity and Born charges with their ground state (6 atoms, 243 k-points, further k-points of its own for the field's response): 25 s on 4 vCPUs (Intel Xeon).", "phono3py and FourPhonon, phonon Boltzmann transport with three-phonon scattering and randomly sampled four-phonon processes, after a fit of force constants to given forces (6 atoms, 1,805 three-phonon q-points): 3.5 min on 16 vCPUs (AMD EPYC).", "Together these used 4.5 vCPU-hours."]}}